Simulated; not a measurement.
{"formula": "Na2NpGeO6", "space_group": "P4_2/m", "property": "band gap", "method": {"name": "HSE06, without phonons or spin–orbit coupling", "program": "dft", "known_error": "We have no test on such magnets, and in our tests on four magnetic dioxides of actinides HSE06 missed the measured gap by 0.3 eV on average."}, "notes": ["Spin–orbit coupling, which is left out, splits a partly filled f shell, and may change this gap markedly.", "The remaining notes are on the crystal's structure and ground state.", "A partly filled 5f shell has several states in r²SCAN, and a calculation can end in one that is up to 0.1 eV per atom above the lowest, with another gap and another ranking of the magnetic orders.", "The ground state's moments on neptunium are the spins alone, without the orbital moments that spin–orbit coupling brings. The real moments on neptunium, and their order, may be quite different, or they may vanish.", "r²SCAN puts the filled 5f levels of neptunium too high and the empty ones too low, so the real gap may be much wider than r²SCAN's, as it was by 1.5 to 2 eV in our tests of three dioxides.", "r²SCAN can choose the wrong magnetic order, or give one to a crystal that really has none."], "caution": "The crystal's structure or ground state is in some doubt; see the notes after the results.", "structure": {"cell": {"a": 5.364, "c": 9.587}, "sites": [["Na", "2c", 0, 0.5, 0], ["Na", "2e", 0, 0, 0.25], ["Np", "2d", 0, 0.5, 0.5], ["Ge", "2f", 0.5, 0.5, 0.25], ["O", "4j", 0.2024, 0.1584, 0], ["O", "8k", 0.2683, 0.3404, 0.3453]], "relaxed_in": "r²SCAN", "starting_structure": "a guess, made by putting other elements into another crystal's structure, and relaxing or resizing it with learned potentials"}, "values": {"band_gap_eV": 4.01, "gap_type": "direct", "valence_top_at": "Γ", "conduction_bottom_at": "Γ", "least_direct_gap_eV": 4.01, "band_gap_with_spin_orbit_eV": null, "sizes_of_the_largest_moments_within_atomic_spheres_μB": {"Np": 0.84}}, "ground_state": {"method": "r²SCAN", "program": "dft", "energy_above_hull_meV_per_atom": 0, "band_gap_eV": 1.69, "band_gap_with_spin_orbit_eV": 1.47, "magnetic_order": "ferromagnetic", "kind_of_order_is_decided_in_this_method": false}, "notes_on_the_results": {"notes": ["Both edges belong to the majority spin.", "HSE06 with spin–orbit coupling isn't set up here for magnets. The change that the coupling makes in r²SCAN would leave a gap of 3.80 eV, but what it does to this partly filled shell there needn't hold in HSE06.", "The remaining notes are on the crystal's structure and ground state.", "The magnetic order is undecided, since the lowest states are too close to rank with confidence."]}, "run_times": {"this_property": ["HSE06 single point, 2 runs (20 atoms, 32 k-points, spin-polarised): 2.4 to 4.1 min each on 16 vCPUs (Intel Xeon).", "PBEsol+U single point, 2 runs (20 atoms, 8 k-points, spin-polarised): 5 to 7 s each on 4 vCPUs (AMD EPYC).", "PBEsol+U search for the lowest filling of the orbitals (20 atoms, 8 k-points, spin-polarised, light settings): 19 s on 4 vCPUs (AMD EPYC).", "Together these used 1.8 vCPU-hours."]}}